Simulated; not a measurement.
{"formula": "MgAs2O6", "space_group": "P-31m", "property": "dielectric response", "method": {"name": "r²SCAN perturbation theory, at 0 K", "program": "dft", "known_error": "In our tests against measurements, in r²SCAN, electronic permittivities of main-group and closed-shell compounds were typically 4% too high (65 crystals), and static ones under 20 were 4% off (85, mostly measured at room temperature)."}, "notes": ["The indices and the reflectance, at normal incidence, hold well below the gap and above the vibrations, and the polarisability is by Clausius and Mossotti's relation. A single permittivity is a mean over directions, and the single index and the reflectance follow from the mean electronic permittivity. The principal indices are listed lowest first, and the birefringence is their spread.", "Tensors have x along a and y in the plane of a and b, and a Born tensor is that of the atom at its site's listed position, with a row for each direction of the field.", "The listed frequencies are harmonic, at Γ and transverse, with each degenerate set given once. Stability away from Γ wasn't calculated.", "The remaining notes are on the crystal's structure and ground state.", "The gap in r²SCAN is typically 20 to 30% too narrow, by our tests."], "caution": "The crystal's structure or ground state is in some doubt; see the notes after the results.", "values": {"static_permittivity": 9.89, "electronic_permittivity": 3.45, "ionic_permittivity": 6.44, "refractive_index": 1.86, "principal_refractive_indices": [1.718, 1.923, 1.923], "birefringence": 0.205, "reflectance_below_the_gap": 0.09, "electronic_polarisability_Å3_per_formula_unit": 9.62, "static_permittivity_tensor": [[11.1, 0, 0], [0, 11.1, 0], [0, 0, 7.45]], "electronic_permittivity_tensor": [[3.7, 0, 0], [0, 3.7, 0], [0, 0, 2.95]], "born_charges_e": [{"site": "Mg", "mean": 2.41, "tensor": [[2.25, 0, 0], [0, 2.25, 0], [0, 0, 2.73]]}, {"site": "As", "mean": 4.24, "tensor": [[4.92, 0, 0], [0, 4.92, 0], [0, 0, 2.88]]}, {"site": "O", "mean": -1.81, "tensor": [[-1.62, 0, -0.27], [0, -2.41, 0], [-0.37, 0, -1.41]]}], "infrared_active_frequencies_cm-1": [264, 266, 368, 377, 552, 626, 661], "permittivity_that_each_adds": [0.81, 1.06, 0.07, 2.58, 1.55, 0.0, 0.36], "other_optical_frequencies_cm-1": [196, 328, 423, 453, 550, 630, 709, 741, 753], "highest_polar_longitudinal_frequency_cm-1": 793}, "structure": {"cell": {"a": 4.772, "c": 4.546}, "sites": [["Mg", "1a", 0, 0, 0], ["As", "2d", "1/3", "2/3", 0.5], ["O", "6k", 0.3631, 0, 0.2774]], "relaxed_in": "r²SCAN", "starting_structure": "a calculated one, made by putting other elements into a structure from the Materials Project or the Crystallography Open Database and relaxing it with the learned potential PET-OMat"}, "ground_state": {"method": "r²SCAN", "program": "dft", "energy_above_hull_meV_per_atom": 0, "magnetic_order": "none"}, "notes_on_the_results": {"notes": ["Of the 6.44 that the ions add to the mean permittivity, 2.58 comes from the vibration at 377 cm⁻¹ (kinetic energy 78% O and 22% As), 1.55 from that at 552 cm⁻¹ (84% O and 15% As) and 1.06 from that at 266 cm⁻¹ (71% Mg and 28% O). The lowest vibration that adds 0.1 or more is at 264 cm⁻¹ (91% Mg), and adds 0.81. The polar vibrations' mean frequency, weighted by what each adds and taken over inverse squares, is 354 cm⁻¹.", "The lowest optical vibration's kinetic energy is 96% As, and the highest one's 97% O.", "The structure's symmetry forbids piezoelectricity.", "The remaining notes are on the crystal's structure and ground state.", "Learned potentials relaxed some other structures of this formula and put them higher, and DFT didn't calculate them, so one may still be lower."]}, "run_times": {"this_property": ["r²SCAN DFPT Γ-point phonons, permittivity and Born charges with their ground state (9 atoms, 5×5×5 k-mesh, further k-points of its own for the field's response): 14 s on 16 vCPUs (AMD EPYC)."]}}